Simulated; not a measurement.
{"material": "amorphous SiO₂/largely crystalline HfO₂ with an oxide layer of 50% Mg and 50% Sm", "family": "dipole layers between amorphous silica and largely crystalline hafnia", "design": {"dopant": "Mg", "codopant": "Sm", "share": 50}, "added_cations_1e14_per_cm2": {"Mg": 3.63, "Sm": 3.63}, "method": "Learned potentials made this structure. NEP89 quenched the two films, and PET-MAD relaxed them, and then, with every mass set to 25 u, melted the middle of the stack at 5000 K, held it at 3200 K for 4.5 ps, cooled it to 1400 K in 9 ps and then to 100 K, and relaxed it. r²SCAN in our DFT code at 500 eV (PAW, Γ point, dipole correction) then relaxed it for up to 12 steps, towards 0.12 eV/Å. Atoms tagged 0 stayed where the potentials put them, and those tagged 2 moved as one body. The undoped stacks' and crystalline oxides' values were calculated beforehand in our DFT code, with the same PAW files. A threshold shift is the vacuum step of a blank, which is the same stack with a layer of HfO₂, less this stack's. The learned potential is poor for open 4f shells, so it melted Y in place of Sm, and only the DFT relaxation tells the two apart. There Sm is trivalent, with its 4f electrons held in the core, so their levels are left out of the gap.", "check_against_measurements": "This method missed its check: for six elements, differences between mean shifts were 0.32 V off, where 0.25 was allowed and predicting no change gives 0.44. That supports a large change's direction, and not its size. The other quantities are unchecked. No measured shift was compared for Sm.", "limits": "There is no silicon channel, gate metal or fixed charge, and the layer was put at the interface by hand. The potentials have no explicit long-range electrostatics. PET-MAD's energies favour large dipoles more than r²SCAN's do, so it probably exaggerates differences between layers. The slab's free faces can set its gap. The melt's height is fixed by an assumed volume for each oxide, which the added thickness mostly repeats.", "note": "This is one small glass. Its step scatters from glass to glass by 0.6 to 1.2 V, depending on the layer, so only the mean of many is a prediction. A state's shares are as our DFT code divides it among the atoms, and another division would give other shares.", "caution": "Some of these results are doubtful; see the notes after them.", "zero_of_the_shifts": "The blank only adds HfO₂ to HfO₂, which should shift nothing, yet its vacuum step lies 0.26 ± 0.05 V from that of the stack with no layer, for an unknown cause. So the zero of these shifts is unsure by about that much, and those from the blank were mostly more negative than the measured ones.", "threshold_shift_of_all_cells_V": {"mean": -0.436, "standard_error": 0.072, "cells": 128, "mean_from_the_stack_with_no_layer": -0.172}, "r2SCAN": {"vacuum_step_hafnia_less_silica_eV": -0.893, "slab_gap_eV": 4.115, "highest_filled_state_shares": {"O": 0.95, "Si": 0.01, "Hf": 0.02, "Sm": 0.01, "Mg": 0.01}, "lowest_empty_state_shares": {"O": 0.39, "Si": 0.0, "Hf": 0.61, "Sm": 0.0, "Mg": 0.0}, "threshold_shift_V": -0.477, "largest_force_left_eV_per_angstrom": 0.121, "dopants": {"Mg": {"effective_coordination_number": 3.93, "oxygen_bond_angstrom": 2.037, "share_of_its_oxygens_on_Si": 0.76, "share_of_its_oxygens_on_Hf": 0.29}, "Sm": {"effective_coordination_number": 4.85, "oxygen_bond_angstrom": 2.299, "share_of_its_oxygens_on_Si": 0.94, "share_of_its_oxygens_on_Hf": 0.19}}, "Si_O_Si_bridges": 37, "oxygens_on_one_Si": 22, "O_O_bonds": 0}, "structure_from_the_learned_potentials": {"cell_angstrom": [10.5, 10.5, 28.0], "elements": "O O Si O O O O Si Si O O Si O O O Si O O Si Si Si O O Si O O O Si O O Si Si O O O O O Si Si O O O Si Si O O Si O O Si O O O O O O O O O Si O Si Si O O O O Si Si O O Si Hf O O O Hf Hf O O O Hf O Hf O Hf Hf O O Hf Hf O O O O Hf O O O O Hf Hf O Hf Hf O O O O O O O O O Hf Hf Hf Hf O O O O O Hf O O Hf O O O O Hf O O O Hf Hf O O O Hf O O O O Sm Sm O O O Mg Mg O O Sm Sm Mg O O Mg O O", "tags": "100010111010110001101101111100110011101101010001000101011110010100001000112212121111212222222122211212122112112211121222122111111112122211221221111111111111111111", "positions_angstrom": [[2.538, 1.703, 15.344], [0.514, 7.755, 7.798], [7.578, 5.099, 5.837], [5.448, 2.96, 7.191], [1.55, 1.069, 10.166], [6.96, 9.418, 5.62], [0.114, 8.377, 10.638], [2.714, 2.226, 13.805], [2.828, 0.43, 9.377], [1.35, 4.02, 5.253], [1.916, 9.318, 12.298], [0.034, 3.964, 6.237], [1.486, 1.619, 12.893], [4.119, 6.264, 14.473], [3.249, 5.728, 5.483], [6.077, 6.374, 8.091], [7.47, 6.648, 5.263], [9.59, 6.45, 9.223], [0.759, 1.824, 11.415], [3.808, 7.034, 6.247], [9.529, 5.765, 15.114], [0.143, 5.188, 16.173], [5.039, 7.69, 5.418], [8.158, 0.911, 11.814], [4.602, 9.16, 12.896], [7.87, 10.038, 12.547], [9.643, 4.689, 13.83], [6.872, 6.213, 11.189], [6.71, 7.757, 7.524], [0.316, 5.029, 7.428], [8.012, 0.126, 8.969], [4.888, 5.725, 13.163], [4.504, 6.445, 7.621], [2.979, 3.756, 7.324], [7.322, 2.158, 12.475], [3.793, 10.34, 10.569], [0.76, 3.405, 11.171], [4.164, 3.02, 8.148], [9.193, 7.811, 10.018], [7.609, 1.77, 15.462], [4.05, 3.232, 5.0], [1.777, 6.056, 9.446], [5.555, 2.891, 5.585], [3.526, 9.254, 11.756], [9.461, 0.794, 8.431], [3.743, 1.508, 8.556], [9.966, 0.881, 6.901], [8.436, 9.066, 9.278], [0.534, 10.145, 6.589], [2.902, 4.169, 5.733], [2.411, 9.718, 8.328], [5.994, 6.351, 9.733], [6.595, 4.036, 5.073], [7.049, 4.669, 11.513], [0.008, 2.388, 6.625], [9.653, 10.499, 14.811], [7.102, 9.513, 15.315], [1.13, 6.877, 12.548], [3.074, 7.839, 10.885], [0.559, 6.25, 8.439], [9.084, 4.483, 5.671], [8.239, 0.216, 15.477], [1.488, 8.949, 7.243], [4.439, 3.829, 9.535], [8.576, 0.774, 6.091], [6.12, 1.372, 5.41], [6.996, 5.216, 7.372], [7.029, 0.372, 6.346], [1.479, 7.917, 11.403], [2.605, 8.134, 6.357], [6.599, 0.377, 7.97], [6.583, 7.89, 5.899], [2.049, 1.911, 17.271], [2.962, 8.909, 19.325], [6.508, 5.533, 22.992], [1.589, 0.285, 21.186], [4.306, 3.854, 18.779], [2.7, 9.032, 21.468], [0.563, 7.391, 17.485], [9.366, 3.783, 20.987], [9.763, 1.207, 11.632], [1.519, 5.523, 17.616], [8.427, 0.085, 17.162], [9.516, 3.876, 18.919], [4.066, 2.035, 22.956], [1.721, 9.09, 17.681], [0.113, 0.281, 22.573], [4.119, 0.285, 20.992], [9.314, 2.034, 22.947], [2.703, 2.034, 21.477], [7.95, 5.532, 21.464], [9.313, 5.537, 22.943], [6.509, 9.028, 22.992], [5.572, 2.22, 19.049], [1.257, 2.033, 23.0], [5.364, 0.279, 22.577], [4.116, 3.782, 20.993], [0.211, 9.054, 19.232], [8.436, 1.969, 19.215], [6.835, 3.78, 21.185], [4.34, 7.237, 18.833], [5.363, 7.28, 22.57], [3.02, 7.04, 17.318], [5.364, 3.781, 22.578], [7.952, 2.031, 21.47], [8.18, 5.583, 19.282], [5.516, 5.534, 18.858], [1.586, 3.783, 21.187], [2.562, 3.859, 14.062], [5.48, 8.963, 19.008], [9.363, 7.281, 20.981], [6.836, 0.281, 21.183], [2.96, 5.466, 19.341], [5.614, 7.383, 16.97], [6.924, 2.176, 17.498], [0.111, 3.782, 22.575], [6.863, 8.98, 17.465], [2.7, 5.534, 21.47], [1.255, 5.535, 22.994], [9.367, 0.286, 20.985], [8.182, 7.348, 17.429], [4.114, 7.28, 20.986], [6.508, 2.029, 22.996], [4.51, 0.33, 18.901], [5.668, 3.773, 16.895], [3.024, 2.097, 19.188], [9.537, 0.142, 18.876], [8.165, 3.829, 17.465], [3.019, 3.976, 17.112], [0.201, 5.55, 19.142], [3.19, 0.169, 17.463], [0.111, 7.282, 22.567], [8.157, 9.11, 19.276], [1.582, 7.283, 21.175], [4.066, 9.03, 22.942], [7.95, 9.031, 21.462], [7.056, 5.616, 17.427], [5.584, 4.343, 13.79], [6.834, 7.282, 21.175], [1.258, 9.029, 22.992], [9.606, 7.326, 18.885], [9.315, 9.033, 22.938], [4.064, 5.535, 22.948], [9.797, 7.277, 14.709], [4.049, 5.167, 11.882], [0.497, 8.946, 14.198], [5.333, 3.142, 11.616], [7.928, 5.462, 15.502], [7.523, 0.898, 10.285], [0.619, 3.183, 18.029], [6.487, 9.056, 13.37], [3.721, 7.743, 15.609], [6.012, 6.807, 12.521], [0.647, 0.448, 17.637], [1.071, 4.744, 12.757], [7.684, 3.637, 14.023], [3.614, 5.702, 9.986], [8.121, 7.243, 11.121], [2.077, 8.868, 15.65], [4.124, 4.262, 15.373], [5.928, 0.365, 17.416], [4.094, 2.02, 13.003]]}, "structure_after_r2SCAN": {"cell_angstrom": [10.5, 10.5, 28.0], "elements": "O O Si O O O O Si Si O O Si O O O Si O O Si Si Si O O Si O O O Si O O Si Si O O O O O Si Si O O O Si Si O O Si O O Si O O O O O O O O O Si O Si Si O O O O Si Si O O Si Hf O O O Hf Hf O O O Hf O Hf O Hf Hf O O Hf Hf O O O O Hf O O O O Hf Hf O Hf Hf O O O O O O O O O Hf Hf Hf Hf O O O O O Hf O O Hf O O O O Hf O O O Hf Hf O O O Hf O O O O Sm Sm O O O Mg Mg O O Sm Sm Mg O O Mg O O", "tags": "100010111010110001101101111100110011101101010001000101011110010100001000112212121111212222222122211212122112112211121222122111111112122211221221111111111111111111", "positions_angstrom": [[2.209, 1.908, 15.008], [0.514, 7.755, 7.798], [7.578, 5.099, 5.837], [5.448, 2.96, 7.191], [1.502, 1.07, 10.024], [6.96, 9.418, 5.62], [0.081, 8.391, 10.588], [2.543, 2.407, 13.521], [2.824, 0.436, 9.347], [1.35, 4.02, 5.253], [1.86, 9.406, 12.088], [0.034, 3.964, 6.237], [1.266, 2.008, 12.554], [3.971, 6.436, 14.199], [3.249, 5.728, 5.483], [6.077, 6.374, 8.091], [7.47, 6.648, 5.263], [9.578, 6.448, 9.184], [0.512, 1.832, 11.094], [3.808, 7.034, 6.247], [9.334, 6.183, 14.616], [-0.006, 5.646, 15.64], [5.039, 7.69, 5.418], [8.091, 0.793, 11.751], [4.4, 9.1, 12.95], [7.798, 9.841, 12.327], [9.494, 5.062, 13.38], [6.88, 6.225, 11.147], [6.71, 7.757, 7.524], [0.316, 5.029, 7.428], [8.007, 0.121, 8.938], [4.774, 5.816, 12.96], [4.504, 6.445, 7.621], [2.979, 3.756, 7.324], [7.317, 2.057, 12.409], [3.824, 10.401, 10.538], [0.174, 3.314, 10.656], [4.164, 3.02, 8.148], [9.173, 7.817, 9.961], [7.16, 2.037, 15.259], [4.05, 3.232, 5.0], [1.728, 6.048, 9.512], [5.555, 2.891, 5.585], [3.476, 9.301, 11.679], [9.461, 0.794, 8.431], [3.743, 1.508, 8.556], [9.966, 0.881, 6.901], [8.425, 9.057, 9.204], [0.534, 10.145, 6.589], [2.902, 4.169, 5.733], [2.411, 9.718, 8.328], [5.992, 6.351, 9.709], [6.595, 4.036, 5.073], [7.081, 4.692, 11.494], [0.008, 2.388, 6.625], [9.206, 11.179, 14.323], [6.84, 9.782, 14.999], [1.218, 6.89, 12.428], [3.088, 7.912, 10.753], [0.559, 6.25, 8.439], [9.084, 4.483, 5.671], [7.873, 0.557, 15.166], [1.488, 8.949, 7.243], [4.439, 3.889, 9.464], [8.576, 0.774, 6.091], [6.12, 1.372, 5.41], [6.996, 5.216, 7.372], [7.029, 0.372, 6.346], [1.491, 7.932, 11.287], [2.605, 8.134, 6.357], [6.599, 0.377, 7.97], [6.583, 7.89, 5.899], [1.78, 2.25, 16.917], [2.712, 9.221, 18.871], [6.246, 5.854, 22.554], [1.327, 0.606, 20.748], [4.043, 4.2, 18.39], [2.438, 9.353, 21.03], [0.369, 7.726, 17.096], [9.104, 4.105, 20.549], [9.743, 0.873, 11.512], [1.297, 5.891, 17.143], [8.282, 0.246, 16.747], [9.254, 4.199, 18.47], [3.804, 2.356, 22.518], [1.473, 9.445, 17.201], [-0.149, 0.603, 22.135], [3.857, 0.607, 20.554], [9.052, 2.356, 22.509], [2.441, 2.356, 21.038], [7.688, 5.854, 21.026], [9.051, 5.859, 22.505], [6.247, 9.349, 22.554], [5.247, 2.538, 18.706], [0.995, 2.354, 22.562], [5.102, 0.601, 22.139], [3.854, 4.103, 20.554], [-0.018, 9.391, 18.794], [8.162, 2.293, 18.788], [6.573, 4.102, 20.747], [4.084, 7.551, 18.347], [5.101, 7.601, 22.132], [2.824, 7.428, 16.742], [5.102, 4.102, 22.14], [7.69, 2.353, 21.031], [7.93, 5.895, 18.852], [5.262, 5.84, 18.498], [1.324, 4.104, 20.748], [2.492, 4.036, 13.687], [5.228, 9.252, 18.619], [9.101, 7.603, 20.542], [6.574, 0.603, 20.744], [2.692, 5.84, 18.878], [5.508, 7.614, 16.676], [6.618, 2.553, 17.208], [-0.151, 4.104, 22.137], [6.661, 9.263, 17.132], [2.438, 5.856, 21.032], [0.994, 5.857, 22.556], [9.106, 0.608, 20.547], [8.029, 7.667, 17.01], [3.852, 7.602, 20.548], [6.246, 2.35, 22.558], [4.257, 0.603, 18.491], [5.386, 4.113, 16.58], [2.714, 2.41, 18.8], [9.306, 0.458, 18.463], [7.935, 4.139, 16.99], [2.754, 4.268, 16.721], [-0.051, 5.854, 18.656], [2.977, 0.486, 17.027], [-0.151, 7.604, 22.129], [7.924, 9.419, 18.882], [1.321, 7.604, 20.737], [3.804, 9.352, 22.504], [7.688, 9.353, 21.024], [6.83, 5.979, 17.028], [5.425, 4.433, 13.607], [6.572, 7.603, 20.737], [0.996, 9.351, 22.554], [9.404, 7.649, 18.471], [9.053, 9.355, 22.499], [3.802, 5.857, 22.509], [9.418, 7.704, 14.159], [4.032, 5.257, 11.646], [-0.04, 9.515, 13.602], [5.299, 3.083, 11.49], [7.765, 5.837, 15.091], [7.475, 0.897, 10.224], [0.315, 3.52, 17.524], [6.392, 8.915, 13.245], [3.14, 8.095, 14.796], [5.972, 6.875, 12.396], [0.404, 0.794, 17.246], [0.903, 4.718, 12.235], [7.636, 3.829, 13.811], [3.657, 5.82, 9.837], [8.122, 7.24, 11.059], [1.587, 9.27, 15.146], [3.921, 4.526, 15.098], [5.786, 0.674, 17.146], [3.893, 1.984, 12.774]]}, "notes_on_the_results": {"known_limit": "Where our DFT code holds a lanthanide's 4f shell in the core, it uses pslibrary's PAW files with an added f projector. That projector was set by agreement with VASP, so a repeat in VASP isn't wholly independent. "}, "run_times": ["melt and quench of 2 cells with the learned potential PET-MAD, 64 runs (162 atoms): 2,073 to 5,385 s each on 4 vCPUs (AMD EPYC, Intel Xeon).", "r²SCAN relaxation in our DFT code, 128 runs (162 atoms): 126 to 837 s each on 16 vCPUs (AMD EPYC, Intel Xeon).", "HSE06 single point in our DFT code, 4 runs (162 atoms): 454 to 574 s each on 16 vCPUs (AMD EPYC)."]}